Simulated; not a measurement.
{"formula": "Cs2Y2US6", "space_group": "C2/m", "property": "electric field gradients and quadrupole couplings", "method": {"name": "r²SCAN+rVV10", "program": "dft", "known_error": "In our tests on 74 crystals, none a known magnet or with a U, 83 quadrupole couplings lay typically 10% from the measured ones, but small ones can be far off, and in four salts with nearly degenerate d orbitals Fe's Mössbauer splittings were mostly 1.6 to 3 times too large."}, "notes": ["The gradients are for atoms at rest. Vzz is the tensor's principal value of largest size. A coupling is the size of eQVzz/h, for the isotope's tabulated quadrupole moment Q (Stone, IAEA, INDC(NDS)-0833, 2021). A site's number counts its element's sites in the structure's order.", "Spin–orbit coupling is left out, which can move the gradients at and beside U. In our tests it moved some heavy elements' by next to nothing, and Bi's in Bi₂Se₃ by over half.", "The remaining notes are on the crystal's structure and ground state.", "A partly filled 5f shell has several states in r²SCAN, and a calculation can end in one that is up to 0.1 eV per atom above the lowest, with another gap and another ranking of the magnetic orders.", "The ground state's moments on uranium are the spins alone, without the orbital moments that spin–orbit coupling brings. The real moments on uranium, and their order, may be quite different, or they may vanish.", "r²SCAN puts the filled 5f levels of uranium too high and the empty ones too low, so the real gap may be much wider than r²SCAN's.", "With spin–orbit coupling a gap in r²SCAN+rVV10 is usually too narrow, so it needn't be nearer the real one than the gap without.", "r²SCAN+rVV10 can choose the wrong magnetic order, or give one to a crystal that really has none."], "caution": "The crystal's structure or ground state is in some doubt; see the notes after the results.", "structure": {"cell": {"a": 6.96, "b": 12.091, "c": 8.495, "beta": 106.2}, "sites": [["Cs", "4g", 0, 0.1682, 0], ["Y", "4h", 0, 0.3333, 0.5], ["U", "2c", 0, 0, 0.5], ["S", "4i", 0.2686, 0, 0.3216], ["S", "8j", 0.225, 0.1657, 0.6787]], "relaxed_in": "r²SCAN+rVV10", "starting_structure": "a calculated one from the Alexandria database"}, "values": {"sites": {"Cs": {"Vzz_1e21_V_per_m2": -13.2, "asymmetry": 0.04, "isotope": "133Cs", "quadrupole_coupling_size_MHz": 1.1, "highest_NQR_line_MHz": 0.235}, "Y": {"Vzz_1e21_V_per_m2": 2.67, "asymmetry": 0.1}, "U": {"Vzz_1e21_V_per_m2": null}, "S1": {"Vzz_1e21_V_per_m2": -0.81, "asymmetry": 0.45, "Vzz_axis": "at 12° to its shortest bond (to U)", "isotope": "33S", "quadrupole_coupling_size_MHz": 1.35, "highest_NQR_line_MHz": 0.7}, "S2": {"Vzz_1e21_V_per_m2": -0.68, "asymmetry": 0.49, "isotope": "33S", "quadrupole_coupling_size_MHz": 1.13, "highest_NQR_line_MHz": 0.589}}}, "ground_state": {"method": "r²SCAN+rVV10", "program": "dft", "energy_above_hull_meV_per_atom": 0, "magnetic_order": "antiferromagnetic"}, "notes_on_the_results": {"notes": ["In 10²¹ V/m², Vzz comes out as +11.0 (asymmetry 0.36) at U. That isn't given as a value, since the f shell may be partly filled, and this calculation can't be relied on for which of its orbitals are filled.", "By Löwdin's projections, S1's p orbital along the axis of Vzz holds 1.57 electrons, and the two across it 1.58 each on average; S2's p orbital along the axis of Vzz holds 1.57 electrons, and the two across it 1.58 each on average. These counts move charge from anions to cations, so they compare only between sites with like neighbours, and to about 0.03 electron. In our tests an imbalance of under 0.2 electron followed the gradient poorly.", "The gradients are those of the magnetic state, whose order, uneven filling of the orbitals or slight distortion can give a site a gradient or an asymmetry that the structure's symmetry forbids. Where it makes a site's atoms differ, the largest is given. Vzz runs from −0.68 to −0.61 at S2. An NQR line leaves out the hyperfine field of that order, which would split it.", "The remaining notes are on the crystal's structure and ground state.", "In its magnetic order, a distortion strains the crystal by up to 0.3%, which is averaged out in the structure that is given."]}, "run_times": {"this_property": ["r²SCAN+rVV10 single point with electric field gradients (22 atoms, 64 k-points, spin-polarised): 4.8 min on 16 vCPUs (AMD EPYC).", "r²SCAN+rVV10 single point (22 atoms, 64 k-points, spin-polarised): 4.4 min on 16 vCPUs (AMD EPYC).", "Together these used 2.5 vCPU-hours."]}}